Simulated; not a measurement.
{"formula": "Cu2ZnSnS4", "space_group": "I-4", "property": "pair of antisites", "of": {"defect": "Cu and Zn on each other's sites", "charge": 0}, "method": {"name": "r²SCAN supercell, relaxed in a fixed cell", "program": "dft", "known_error": "It wasn't checked against measurement; in seven tests a larger cell changed it by up to 0.34 eV, and may change it by more where the two atoms aren't neighbours or leave their sites."}, "notes": ["Two nearby atoms of unlike elements, from among Cu, Sn and Zn, were exchanged in a supercell of 64 atoms that repeats every 10.8 Å, and all atoms were relaxed in the fixed cell.", "Only the neutral defect was calculated, though in a crystal with a gap a charged one may cost less.", "An element's sites are numbered in the order in which the structure lists them.", "The values leave out spin–orbit coupling.", "The remaining notes are on the crystal's structure and ground state.", "r²SCAN puts Cu's and Ag's filled d levels too high, so such a compound's gap is typically 0.6 to 1.1 eV too narrow, and can close."], "structure": {"cell": {"a": 5.414, "c": 10.823}, "sites": [["Cu", "2a", 0, 0, 0], ["Cu", "2c", 0, 0.5, 0.25], ["Zn", "2b", 0, 0, 0.5], ["Sn", "2d", 0, 0.5, 0.75], ["S", "8g", 0.2422, 0.2642, 0.3791]], "relaxed_in": "r²SCAN", "starting_structure": "a measured one from the Crystallography Open Database"}, "values": {"energy_to_exchange_two_nearby_atoms_eV": 0.24}, "ground_state": {"method": "r²SCAN", "program": "dft", "energy_above_hull_meV_per_atom": 2, "magnetic_order": "none"}, "notes_on_the_results": {"notes": ["The cheapest pair is Cu1–Zn (3.83 Å), whose exchange takes 0.24 eV.", "The mean distance to the atoms that were nearest to each site goes from 2.30 to 2.35 Å with Zn on Cu1's site (4 S) and from 2.34 to 2.29 Å with Cu on Zn's site (4 S).", "The crystal's gap in r²SCAN is 0.48 eV, and the swap leaves no level deep in it, and no free electrons or holes.", "A learned potential (PET-OMat) gave DFT its first guesses, and found no other low minimum by pushing the atoms around this pair, leaving aside any in which it goes back. Also relaxed: Cu2–Zn (3.83 Å), 0.01 eV higher; Sn–Zn (3.83 Å), 0.78 eV higher. Further pairs were relaxed only with that potential, which puts Cu2–Sn (3.83 Å) and Cu1–Sn (3.83 Å) higher, though it can misrank them."]}, "run_times": {"this_property": ["The learned potential PET-OMat, relaxations of a supercell with an antisite pair (64 atoms, 5 defect positions): 27 s on 16 vCPUs (AMD EPYC).", "r²SCAN relaxation in a fixed cell, 4 runs (64 atoms, 16 k-points, 4 steps): 52 to 62 s each on 16 vCPUs, summing to 3.8 min.", "r²SCAN single point, 4 runs (64 atoms): from 1.7 min (32 k-points) to 2.4 min (16 k-points, spin-polarised) on 16 vCPUs, summing to 7.9 min.", "r²SCAN single point, 3 runs (64 atoms): from 5 s (32 k-points) to 5 s (16 k-points, spin-polarised) on one H100 GPU, summing to 15 s.", "r²SCAN single point, 2 runs: 10 s (8 atoms, 128 k-points) and 5.1 min (64 atoms, 16 k-points, spin-polarised) on 4 vCPUs.", "Together these used 3.6 vCPU-hours and 15 s of an H100.", "Its runs, timed or not, include those on the perfect crystal."]}}